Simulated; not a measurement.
{"formula": "LaIr2Sn2", "space_group": "P2_1/m", "property": "Bader charges", "method": {"name": "r²SCAN, with Bader's analysis of the density", "program": "our DFT code", "known_error": "In our tests on over 100 crystals, our DFT code's and VASP's mean charges of an element differed by 0.01 e in the median, and by about 0.3 e at most, in perchlorates, where our DFT code's match a calculation with all the electrons."}, "notes": ["Sites are numbered by element in the order of the structure's list, and are given only where an element's atoms differ by 0.05 e or more.", "A Bader charge is not an oxidation state: in a salt it's usually smaller, and in an alloy it also counts how the atoms share the space.", "Our own script averages the atoms' charges, and gives any maximum of the density on a bond between two like atoms of a non-metal or metalloid to those atoms.", "Electrons between the atoms, as in an electride, count as an atom's unless the density has a maximum there.", "The values leave out spin–orbit coupling."], "caution": "The crystal's structure or ground state is in some doubt; see the notes after the results.", "structure": {"cell": {"a": 4.694, "b": 4.52, "c": 10.543, "beta": 95.29}, "sites": [["La", "2e", 0.2064, 0.25, 0.2529], ["Ir", "2e", 0.2815, 0.25, 0.6318], ["Ir", "2e", 0.851, 0.25, 0.0043], ["Sn", "2e", 0.3296, 0.25, 0.8803], ["Sn", "2e", 0.7544, 0.25, 0.5033]], "relaxed_in": "r²SCAN", "starting_structure": "a calculated one from the Alexandria database"}, "values": {"mean_charges_e": {"La": 1.64, "Ir": -1.29, "Sn": 0.47}, "charges_of_unlike_sites_e": {"Ir1": -1.56, "Ir2": -1.03, "Sn1": 0.51, "Sn2": 0.44}, "mean_basin_volumes_Å3": {"La": 22.1, "Ir": 24.9, "Sn": 19.7}}, "ground_state": {"method": "r²SCAN", "program": "our DFT code", "energy_above_hull_meV_per_atom": 19, "magnetic_order": "none"}, "notes_on_the_results": {"notes": ["The remaining notes are on the crystal's structure and ground state.", "The crystal lies 19 meV per atom above another structure of this formula, one built by analogy with a form of LaIr₂Ge₂, in space group P4/nmm."]}, "run_times": {"this_property": ["Our DFT code, r²SCAN single point with Bader charges (10 atoms, 432 k-points): 21 s on 16 vCPUs (AMD EPYC)."]}}